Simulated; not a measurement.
{"formula": "RbCoTc2O8", "space_group": "P-3", "property": "magnetocrystalline anisotropy and orbital moments", "method": {"name": "r²SCAN with spin–orbit coupling, by second variation with a local stand-in for r²SCAN's exchange–correlation kernel in the spins' response", "program": "dft", "known_error": "On 20 ferromagnetic metals in our tests, given their measured structures and orders, it had the measured easy direction for 15 and the anisotropy constant within a factor of two for 10, but another order can reverse its sign."}, "notes": ["The finest k-mesh has 1,536 points, with 114 empty bands and a smearing of 0.1 eV.", "An element's sites are numbered as they come in the structure.", "The remaining notes are on the crystal's structure and ground state.", "r²SCAN+U can choose the wrong magnetic order, or give one to a crystal that really has none."], "caution": "The crystal's structure or ground state is in some doubt; see the notes after the results.", "structure": {"cell": {"a": 5.397, "c": 7.791}, "sites": [["Rb", "1a", 0, 0, 0], ["Co", "1b", 0, 0, 0.5], ["Tc", "2d", "1/3", "2/3", 0.2764], ["O", "2d", "1/3", "2/3", 0.0555], ["O", "6g", 0.0626, 0.3323, 0.345]], "relaxed_in": "r²SCAN+U (U = 2.3 eV on Co)", "starting_structure": "a calculated one from the Alexandria database"}, "values": {"anisotropy_constant_MJ_per_m3": null}, "ground_state": {"method": "r²SCAN+U", "program": "dft", "energy_above_hull_meV_per_atom": 64, "magnetic_order": "ferromagnetic"}, "notes_on_the_results": {"notes": ["None of the figures below is given as a value, since r²SCAN opens a gap that the crystal lacks in its ground state.", "Spin–orbit coupling is added to the collinear state by second variation. In r²SCAN the spin moments within atomic spheres are Co 2.14, Tc −0.08, O1 −0.03 μB. This calculation leaves out the U, so its moments and gap differ from the ground state's. The net spin moment gives μ₀M = 0.12 T. Without spin–orbit coupling, and on a rough k-mesh, the gap is about 0.2 eV, though the ground state's bands touch or overlap between its points.", "The easy axis comes out as c. Spins at right angles to it, along a, cost 0.76 meV per magnetic atom more, so K = 0.62 MJ/m³.", "Orbital moments within atomic spheres, in second variation, with the spins along c and then along a, and positive where parallel to the atom's spin: Co 0.109 and 0.090; Tc −0.013 and −0.008; O1 −0.002 and 0.001 μB.", "The remaining notes are on the crystal's structure and ground state.", "The Co ions lie on a symmetry axis and, by a rough count from the net moment, may have their d level partly filled. Uniform strains that split it led to no clearly lower state, but no run started from a Jahn–Teller distortion that alternates from ion to ion. So r²SCAN+U could have missed a gap that needs such a distortion, or an order of the orbitals or charges.", "The ground state's Fermi level lies about 0.3 eV above a gap of about 1.8 eV, with 1 electron between them for every 12 atoms.", "The crystal comes out as a metal with its U, which suits insulators: a U favours moments, and an order of charges or orbitals that would open a gap can be missed."]}, "run_times": {"this_property": ["r²SCAN single point with force-theorem magnetic anisotropy, 2 runs (12 atoms, 192 k-points, spin-polarised): 34 s and 2.4 min (1,536-point k-mesh for the non-self-consistent bands) on 16 vCPUs (Intel Xeon).", "pymatgen, Ewald sums of magnetic dipoles: 2 s on 4 vCPUs (Intel Xeon).", "Together these used 47 vCPU-minutes."]}}